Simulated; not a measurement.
{"formula": "MgPd8Sn2", "space_group": "Immm", "property": "plasma frequency and Fermi velocity", "method": {"name": "r²SCAN", "program": "The DFT code and BoltzTraP2 26.3.1", "known_error": "In our tests on 28 metals, its plasma frequencies missed the measured ones by 13% in the median and were mostly too high, most of all in the magnets Fe and FeSn, at 1.7 and 2.6 times the measured."}, "notes": ["BoltzTraP2 interpolated the bands from 1319 irreducible k-points. The sums over the Fermi surface are at 300 K, without spin–orbit coupling. The plasma frequency is Drude's, unscreened. All electrons are taken to have one mean free path λ, which isn't calculated. Correlations that make electrons heavier are left out."], "structure": {"cell": {"a": 4.144, "b": 7.244, "c": 12.082}, "sites": [["Mg", "2a", 0, 0, 0], ["Pd", "4h", 0, 0.2122, 0.5], ["Pd", "4j", 0.5, 0, 0.1504], ["Pd", "8l", 0, 0.2667, 0.1609], ["Sn", "4i", 0, 0, 0.318]], "relaxed_in": "r²SCAN", "starting_structure": "a calculated one from the Alexandria database"}, "values": {"plasma_frequency_eV": 4.83, "rms_fermi_velocity_1e5_m_per_s": 6.69, "resistivity_times_mean_free_path_1e-16_ohm_m2": 15.0, "lowest_plasma_frequency_eV": 4.4, "highest_plasma_frequency_eV": 5.17, "resistivity_times_mean_free_path_along_best_axis_1e-16_ohm_m2": 12.8, "resistivity_times_mean_free_path_along_worst_axis_1e-16_ohm_m2": 17.1}, "ground_state": {"method": "r²SCAN", "program": "dft", "energy_above_hull_meV_per_atom": 38, "magnetic_order": "none"}, "notes_on_the_results": {"notes": ["The plasma frequency is 5.17 eV along b, 4.88 along a and 4.40 along c, with a root mean square of 4.83. On their own k-mesh, these sums have 0.33 states per eV and atom at the Fermi level.", "The resistivity times λ is 12.8 × 10⁻¹⁶ Ω m² along b, 15.7 along a and 17.1 along c, with a harmonic mean of 15.0."]}, "run_times": {"this_property": ["r²SCAN single point with band energies, 8 runs (11 atoms, 240 k-points): from 13 s (bands at 77 k-points) to 27 s (bands at 320 k-points) on 16 vCPUs (AMD EPYC), summing to 2.7 min.", "BoltzTraP2, band interpolation and Boltzmann transport, 4 runs (11 atoms, 5 bands): from 8 s (485 irreducible k-points) to 13 s (1,319 irreducible k-points) on 4 vCPUs, summing to 47 s.", "Together these used 46 vCPU-minutes."]}}